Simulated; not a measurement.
{"formula": "Y3CuSnS7", "space_group": "P6_3", "property": "surface energy and band edges", "of": {"face": "(1 0 -1 0)", "termination": "S, with S at 0.33 Å and Y at 1.00 Å beneath it as cut"}, "method": {"name": "r²SCAN on a slab, with HSE06 for the band edges that are marked so", "program": "dft", "known_error": "In our tests on ten faces, ionisation energies were on average 0.4 eV off in HSE06 and 0.8 in r²SCAN, and up to 1.1 and 1.7 too low (MgO), and seven faces' affinities 0.3 and 0.4 eV off on average, and up to 0.9 and 1.2; the surface energy is untested."}, "notes": ["The cut breaks 13.1 Y–S (2.84 to 3.16 Å) bonds per nm², for the two new faces together.", "The slab is bare and stoichiometric. A learned potential (PET-OMat) chose its cut and starting positions, from which r²SCAN relaxed it, with its middle held. A reconstruction may have been missed.", "The values leave out spin–orbit coupling.", "The remaining notes are on the crystal's structure and ground state.", "r²SCAN puts Cu's and Ag's filled d levels too high, so such a compound's gap is typically 0.6 to 1.1 eV too narrow, and can close."], "structure": {"cell": {"a": 9.736, "c": 6.259}, "sites": [["Y", "6c", 0.1526, 0.3602, 0], ["Cu", "2a", 0, 0, 0.3847], ["Sn", "2b", "1/3", "2/3", 0.5648], ["S", "2b", "1/3", "2/3", 0.184], ["S", "6c", 0.0831, 0.5612, 0.7449], ["S", "6c", 0.1161, 0.2607, 0.4173]], "relaxed_in": "r²SCAN", "starting_structure": "a calculated one from the Materials Project", "slab": {"atoms": 72, "thickness_A": 25.3, "surface_cell": {"a": 6.26, "b": 9.74, "gamma": 90.0}}}, "values": {"surface_energy_J_per_m2": 0.58, "ionisation_energy_eV": 5.73, "electron_affinity_eV": 3.89, "ionisation_energy_hse06_eV": 6.2, "electron_affinity_hse06_eV": 3.65, "gap_at_face_eV": 1.84, "tensile_surface_stress_averaged_over_directions_N_per_m": 1.1, "outer_atoms_move_out_from_slab_middle_A": {"S": -0.2}}, "ground_state": {"method": "r²SCAN", "program": "dft", "energy_above_hull_meV_per_atom": 15, "magnetic_order": "none"}, "notes_on_the_results": {"notes": ["Another cut of this face gives 0.6 J/m²."]}, "run_times": {"this_property": ["The learned potential PET-OMat, first guess at the structure, which DFT may not use (24 atoms): 10 s on 4 vCPUs (AMD EPYC).", "The learned potential PET-OMat, screening and relaxations of candidate slabs, 5 runs (at most 128 atoms): from 74 s (1 face) to 7.8 min (13 faces) on 16 vCPUs, summing to 14 min.", "r²SCAN relaxation in a fixed cell, 8 runs (cell with vacuum): from 17 s (48 atoms, 6 k-points, 6 steps) to 2.3 min (120 atoms, 3 k-points, 8 steps) on 16 vCPUs, summing to 9.3 min.", "r²SCAN single point, 25 runs: from 15 s (72 atoms, 2 k-points, cell with vacuum) to 20 min (144 atoms, 24 k-points, cell with vacuum) on 16 vCPUs, summing to 88 min.", "r²SCAN single point, 7 runs: from 29 s (24 atoms, 36 k-points) to 67 s (24 atoms, 42 k-points) on 4 vCPUs (Intel Xeon), summing to 5.9 min.", "r²SCAN single point with band energies, 4 runs (bands at 14 k-points, cell with vacuum): from 2.5 min (72 atoms, 12 k-points) to 7.9 min (120 atoms, 8 k-points) on 16 vCPUs (Intel Xeon), summing to 20 min.", "r²SCAN single point with band energies (24 atoms, 36 k-points, bands at 1 k-point): 27 s on 4 vCPUs (Intel Xeon).", "HSE06 single point with band energies (24 atoms, 36 k-points, bands at 2 k-points): 65 s on 16 vCPUs (AMD EPYC).", "HSE06 single point, 4 runs (cell with vacuum): from 79 s (48 atoms, 4 k-points) to 2.3 min (72 atoms, 2 k-points) on 16 vCPUs (Intel Xeon), summing to 7.2 min.", "Together these used 38 vCPU-hours.", "These runs were for 9 cuts of its faces together."]}}